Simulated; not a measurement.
{"formula": "Pb3(PO4)2", "space_group": "R-3m", "property": "refractive index and optical absorption", "method": {"name": "r²SCAN+rVV10 by independent particles, moved to HSE06's gap, without excitons, local fields, phonons or spin–orbit coupling", "program": "dft", "known_error": "In our tests on 54 crystals with direct gaps over 1.2 eV, it missed the refractive index measured below the gap by 3% on average, while Abbe numbers were about a quarter too high, and absorption near the edge was often only half the measured."}, "notes": ["If p, d or f levels of Pb form a band edge, spin–orbit coupling mixes them, which can brighten a weak or forbidden transition, though not one that parity forbids.", "The onsets share the error of HSE06's gap. In our tests on 56 compounds of Tl, Pb or Bi, HSE06 without spin–orbit coupling missed the measured gap by 0.5 eV on average, and was usually too wide.", "Coordinates of k are in the reciprocal axes of the conventional cell.", "The remaining notes are on the crystal's structure and ground state.", "The gap in r²SCAN+rVV10 is typically 20 to 30% too narrow, by our tests.", "With spin–orbit coupling a gap in r²SCAN+rVV10 is usually too narrow, so it needn't be nearer the real one than the gap without."], "caution": "Some of these results are doubtful; see the notes after them.", "structure": {"cell": {"a": 5.454, "c": 20.163}, "sites": [["Pb", "3a", 0, 0, 0], ["Pb", "6c", 0, 0, 0.2111], ["P", "6c", 0, 0, 0.4042], ["O", "6c", 0, 0, 0.3279], ["O", "18h", 0.1542, 0.8458, 0.5698]], "relaxed_in": "r²SCAN+rVV10", "starting_structure": "a calculated one from the Materials Project"}, "values": {"refractive_index_at_long_wavelengths": 2.06, "electronic_permittivity": 4.24, "refractive_index_at_589_nm": 2.11, "refractive_index_at_589_nm_by_polarisation": {"across c": 2.12, "along c": 2.09}, "birefringence_at_long_wavelengths": 0.022, "birefringence_at_589_nm": 0.028, "abbe_number": 32, "onset_of_direct_absorption_at_1_per_μm_eV": 4.79, "onset_above_band_gap_eV": 0.19, "onset_of_direct_absorption_at_10_per_μm_eV": 5.54, "direct_absorption_at_589_nm_per_μm": 0, "efficiency_of_an_ideal_solar_cell_0.5_μm_thick_by_direct_absorption_percent": 0.0}, "measured": ["Measured on Pb3(PO4)2 (hexagonal): refractive index 1.95 (at 589 nm, single value for anisotropic crystal).", "Measured on Pb3(PO4)2 (hexagonal): refractive index 1.97 (at 589 nm, in the basal plane).", "Measured on Pb3(PO4)2 (C2/c): refractive index 1.9618 (single crystal, at 486 nm, along c).", "Measured on Pb3(PO4)2 (C2/c): refractive index 1.97.", "Measured on Pb3(PO4)2 (C2/c): refractive index 1.9994 (single crystal, at 486 nm, in the basal plane).", "Measured on Pb3(PO4)2 (hexagonal): refractive index 1.936 (at 589 nm, along c).", "Measured on Pb3(PO4)2 (C2/c): refractive index 1.9549 (single crystal, at 687 nm, in the basal plane)."], "ground_state": {"method": "r²SCAN+rVV10", "program": "dft", "energy_above_hull_meV_per_atom": 5, "magnetic_order": "none"}, "notes_on_the_results": {"notes": ["Every transition is moved up by 0.79 eV, which makes the least direct gap 4.78 eV, as in HSE06. The band gap in HSE06 is 4.59 eV, and without phonons nothing is absorbed between the two.", "The transition across r²SCAN+rVV10's least direct gap, at a point near k = (0, 0.46, 0.52), is weak: its Kane energy 2|p|²/m is 0.64 eV, as a mean over polarisations (0.43 across c and 1.1 along c). The first transition at that point whose mean Kane energy is 1 eV or more lies 0.89 eV higher.", "The polarisations' onsets lie close together: their spread, from where one reaches 1 per μm to where all do, is 0.02 eV.", "Up to 12 eV, the mean ε₂, smoothed by 0.1 eV, has a peak of 7.1 at 8.9 eV.", "Spin–orbit coupling, which is left out, narrows the least direct gap by 0.45 eV, and may move the onsets by as much.", "The remaining notes are on the crystal's structure and ground state.", "The crystal lies 5 meV per atom above another structure of this formula, a measured one (COD 2102242) in space group C2/c."]}, "run_times": {"this_property": ["HSE06 single point with band energies (13 atoms, 36 k-points, bands at 4 k-points): 16 s on 16 vCPUs (AMD EPYC).", "r²SCAN+rVV10 single point with independent-particle optics (13 atoms, 108 k-points, 89 bands, k·p interpolation between the k-points): 20 s on 4 vCPUs (AMD EPYC).", "r²SCAN+rVV10 single point with independent-particle optics (13 atoms, 108 k-points, 1 k-point for the optics, 23 empty bands): 13 s on 4 vCPUs (AMD EPYC).", "Together these used 6.5 vCPU-minutes."]}}